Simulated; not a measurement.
{"formula": "KNa2CrO4", "space_group": "I222", "property": "refractive index and optical absorption", "method": {"name": "r²SCAN+U by independent particles, moved to HSE06's gap, without excitons, local fields, phonons or spin–orbit coupling", "program": "dft", "known_error": "We have no test on magnets, and in our tests on 54 other crystals with direct gaps over 1.2 eV, it missed the refractive index measured below the gap by 3% on average."}, "notes": ["HSE06 can hold up moments and open a false gap in a compound that is really a metal, as many with one d electron or a mixed valence are.", "The onsets share the error of HSE06's gap. In our tests on 44 magnetic insulators of 3d metals, HSE06 missed the measured gap, mostly an edge of absorption, by 0.7 eV on average, and was usually too wide.", "The remaining notes are on the crystal's structure and ground state.", "r²SCAN+U can choose the wrong magnetic order, or give one to a crystal that really has none.", "With a U, an order of the d orbitals can distort a crystal far more than it really does."], "caution": "Some of these results are doubtful; see the notes after them.", "structure": {"cell": {"a": 5.728, "b": 5.742, "c": 7.183}, "sites": [["K", "2a", 0, 0, 0], ["Na", "4j", 0, 0.5, 0.2462], ["Cr", "2c", 0, 0, 0.5], ["O", "8k", 0.1726, 0.1768, 0.368]], "relaxed_in": "r²SCAN+U (U = 1 eV on Cr)", "starting_structure": "a calculated one from the Alexandria database"}, "values": {"refractive_index_at_long_wavelengths": 1.73, "electronic_permittivity": 3.0, "refractive_index_at_589_nm": 1.77, "refractive_index_at_589_nm_by_polarisation": {"along a": 1.8, "along b": 1.75, "along c": 1.76}, "birefringence_at_long_wavelengths": 0.032, "birefringence_at_589_nm": 0.048, "abbe_number": null, "onset_of_direct_absorption_at_1_per_μm_eV": 2.61, "onset_above_band_gap_eV": 0.27, "onset_of_direct_absorption_at_10_per_μm_eV": 4.37, "direct_absorption_at_589_nm_per_μm": 0, "efficiency_of_an_ideal_solar_cell_0.5_μm_thick_by_direct_absorption_percent": 2.2}, "ground_state": {"method": "r²SCAN+U", "program": "dft", "energy_above_hull_meV_per_atom": 2, "magnetic_order": "antiferromagnetic"}, "notes_on_the_results": {"notes": ["Every transition is moved up by 1.81 eV, which makes the least direct gap 2.51 eV, as in HSE06. The band gap in HSE06 is 2.33 eV, and without phonons nothing is absorbed between the two.", "The transition across r²SCAN+U's least direct gap is forbidden or nearly so: its Kane energy 2|p|²/m is under 0.01 eV. No transition at that point up to 3.0 eV higher has a mean Kane energy of 1 eV.", "Some polarisation reaches 1 per μm at 2.58 eV, and each has done so by 4.23 eV. But they don't all reach it at once until 4.63 eV. By axis, it is first reached at 2.60 eV along a, 2.58 eV along b and 4.22 eV along c.", "Up to 10 eV, the mean ε₂, smoothed by 0.1 eV, has 6 peaks, of which the lowest in energy and the most prominent are 0.61 at 4.3 eV, 2.1 at 5.1 eV, 2.1 at 6.0 eV and 5.2 at 8.4 eV.", "The mean index rises by 0.0559 from 656 to 486 nm, for an Abbe number of 13.8, which doesn't count, since the crystal absorbs at or near those wavelengths.", "Sunlight (AM1.5G) offers 8.4 mA/cm² above the band gap of 2.33 eV, of which a film 500 nm thick on a mirror, with no reflection at its front, absorbs 1.2 by direct transitions. With only the radiative loss of a perfect absorber with that gap, a film's efficiency would be 2.2%. That is as uncertain as the absorption near the edge.", "The shift exceeds the gap that it corrects, so the strength of the absorption near the edge is uncertain. Where that absorption is strong, the index is uncertain too, even at long wavelengths. In a magnet one shift for all transitions is crude, and those within an ion's own shell, which colour many such crystals, are missing.", "The remaining notes are on the crystal's structure and ground state.", "The crystal's structure is within 0.1 Å of space group I-42m.", "The crystal's relaxation began in space group I-42m with 8 atoms in the primitive cell, and didn't keep that symmetry.", "In our tests on oxides of tetravalent or pentavalent Cr, so narrow a gap in r²SCAN with a U was typically a quarter of HSE06's. So it may be several times too narrow, though the only one that we could set against measurement was too wide."]}, "run_times": {"this_property": ["HSE06 single point with band energies (16 atoms, 36 k-points, bands at 6 k-points, spin-polarised): 40 s on 16 vCPUs (AMD EPYC).", "r²SCAN+U single point with independent-particle optics (16 atoms, 192 k-points, 96-point k-mesh for the optics, 125 bands, k·p interpolation between the k-points, spin-polarised): 55 s on 16 vCPUs (AMD EPYC).", "r²SCAN+U single point with independent-particle optics (16 atoms, 192 k-points, 1 k-point for the optics, 32 empty bands, spin-polarised): 49 s on 16 vCPUs (AMD EPYC).", "Together these used 38 vCPU-minutes."]}}